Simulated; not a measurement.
{"formula": "Hf6PtAu", "space_group": "Pm-3", "property": "Bader charges", "method": {"name": "r²SCAN, with Bader's analysis of the density", "program": "our DFT code", "known_error": "In our tests on over 100 crystals, our DFT code's and VASP's mean charges of an element differed by 0.01 e in the median, and by about 0.3 e at most, in perchlorates, where our DFT code's match a calculation with all the electrons."}, "notes": ["A Bader charge is not an oxidation state: in a salt it's usually smaller, and in an alloy it also counts how the atoms share the space.", "Our own script averages the atoms' charges, and gives any maximum of the density on a bond between two like atoms of a non-metal or metalloid to those atoms.", "Electrons between the atoms, as in an electride, count as an atom's unless the density has a maximum there.", "The values leave out spin–orbit coupling."], "values": {"mean_charges_e": {"Hf": 0.82, "Pt": -2.63, "Au": -2.32}, "mean_basin_volumes_Å3": {"Hf": 17.0, "Pt": 28.7, "Au": 27.7}}, "structure": {"cell": {"a": 5.409}, "sites": [["Hf", "6f", 0.2477, 0, 0.5], ["Pt", "1a", 0, 0, 0], ["Au", "1b", 0.5, 0.5, 0.5]], "relaxed_in": "r²SCAN", "starting_structure": "a calculated one from the Alexandria database"}, "ground_state": {"method": "r²SCAN", "program": "our DFT code", "energy_above_hull_meV_per_atom": 64, "magnetic_order": "none"}, "run_times": {"this_property": ["Our DFT code, r²SCAN single point with Bader charges (8 atoms, 9×9×9 k-mesh): 26 s on 4 vCPUs (Intel Xeon)."]}}